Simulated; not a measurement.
{"formula": "Cs2ReClF6", "space_group": "C2/m", "property": "band gap", "method": {"name": "HSE06, without phonons or spin–orbit coupling", "program": "dft", "known_error": "In our one test on a magnet of a 4d or 5d metal HSE06's gap was about 2 eV wider than the measured one, and in 44 magnetic insulators of 3d metals it missed by 0.7 eV on average."}, "notes": ["The least direct gap is taken within one spin.", "Spin–orbit coupling, which is left out, may change this gap.", "Coordinates of k are in the reciprocal axes of the conventional cell.", "The remaining notes are on the crystal's structure and ground state.", "The magnetic orders were compared without spin–orbit coupling, which is strong on Re, and can change which is lowest.", "r²SCAN can choose the wrong magnetic order, or give one to a crystal that really has none."], "caution": "The crystal's structure or ground state is in some doubt; see the notes after the results.", "structure": {"cell": {"a": 10.552, "b": 5.514, "c": 8.208, "beta": 111.33}, "sites": [["Cs", "4i", 0.2166, 0, 0.6736], ["Re", "2a", 0, 0, 0], ["Cl", "2d", 0, 0.5, 0.5], ["F", "4i", 0.1108, 0, 0.2474], ["F", "8j", 0.1118, 0.2398, 0.9629]], "relaxed_in": "r²SCAN", "starting_structure": "a calculated one from the Alexandria database"}, "values": {"band_gap_eV": 1.68, "gap_type": "indirect", "valence_top_at": "zone-boundary point k = (1, 0, −0.5)", "conduction_bottom_at": "Γ", "least_direct_gap_eV": 1.79, "least_direct_gap_at": "zone-boundary point k = (1, 0, −0.5)", "band_gap_with_spin_orbit_eV": null}, "ground_state": {"method": "r²SCAN", "program": "dft", "energy_above_hull_meV_per_atom": 44, "band_gap_eV": 0.47, "band_gap_with_spin_orbit_eV": 0.43, "magnetic_order": "ferromagnetic", "kind_of_order_is_decided_in_this_method": false}, "notes_on_the_results": {"notes": ["Both edges belong to the majority spin.", "HSE06 with spin–orbit coupling isn't set up here for magnets. The change that the coupling makes in r²SCAN would leave a gap of 1.64 eV, but what it does to this partly filled shell there needn't hold in HSE06.", "The remaining notes are on the crystal's structure and ground state.", "The magnetic order is undecided, since the lowest states are too close to rank with confidence."]}, "run_times": {"this_property": ["HSE06 single point with band energies (10 atoms, 30 k-points, bands at 6 k-points, spin-polarised): 42 s on 16 vCPUs (Intel Xeon)."]}}